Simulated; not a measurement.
{"property": "XPS core-level shifts at a defect", "host": "zinc-blende GaAs", "formula": "GaAs", "space_group": "F-43m", "defect": "a vacancy of Ga next to an interstitial H", "symbol": "v_Ga–H_i(-2)", "charge": -2, "series": ["Core-level shifts of the host's atoms around an interstitial guest next to a vacancy of Ga in zinc-blende GaAs"], "method": "Every value is calculated by DFT, and not measured, in the plane-wave PAW program VASP 6.6.1. The cell has 216 sites, on a lattice from r²SCAN in our DFT code, with one mean-value k-point, a cutoff of 410 eV, a finer grid for the density than usual and the PAW files As_GW, Ga_GW and H. The Ga that gets a hole has Ga_d_GW instead, whose d shell is in the valence, both with the hole and without, but not in the relaxation or the table of atoms. The start is the lowest state of this charge in an earlier search of many sites, shapes and spins, in r²SCAN and HSE06. Its relaxation is in the meta-GGA r²SCAN, as a closed shell. That state's bonds, charges and core levels are used to choose at most three atoms, within 5.5 Å of the defect. On that structure, r²SCAN, the screened hybrid HSE06 and the GGA PBEsol give each one's binding energy as the difference of two total energies (ΔSCF), without and with a whole core hole. Its electron leaves the cell, the valence electrons relax, and the atoms and the other core electrons are held. The hole has no spin, and there is no spin–orbit coupling. Such an energy holds a constant of the PAW file, so only its shift is given, from a reference in the same supercell. Our own code aligns each cell with the perfect one by its far atoms' core levels, and takes out the potential of a charged defect's images, as Kumagai and Oba's point charges (Phys. Rev. B 89, 195205) in the crystal's calculated static permittivity. Bader charges are from critic2, with the smooth valence density summed in the whole density's basins, so they can differ from all-electron ones. The warm-ups start from neutral atoms' density, which in a charged cell draws a harmless warning from VASP's mixer (BRMIX).", "definitions": "A positive shift is to a higher binding energy. It's that between two peaks of one sample, with one Fermi level, in the limit of few defects. A defect that moves the Fermi level also moves all the peaks together, which isn't counted. A charged defect's own potential is counted, with no screening by free carriers or by a nearby defect of the other sign. The initial-state part is from the Kohn–Sham core level in the ground state, and the screening part is the rest, which is negative where the electrons screen the hole better than at the reference. The final state is the one that an SCF with a closed shell reached, and there are no satellites, widths or intensities. Few atoms lie beside a dilute defect, so a shift doesn't show that its peak could be seen. A small v is a vacancy.", "lab_check": "This method missed its lab check, whose mark was a mean miss of 25%. On 36 shifts of a host's atom with one or two known bonds changed, r²SCAN's mean miss was 0.63 eV, or 56% of the measured shifts' mean size (59% in HSE06 and 52% in PBEsol). Of the 34 that were measured at 0.3 eV or more, it gave 33 the right sign and 1 almost no shift, but it gave the smaller shift of Si–H in silicon the wrong sign. All are lines of O, C, Si, Ge or As, so no metal's line was checked, and none was measured at a lone defect in a bulk crystal. They are of the same bond at a surface, at an interface or in a film, where its strain, screening and charge differ. Our shift was too large in 13 of the 14 where our defect was charged (mostly O–H), and too small in 15 of the 22 where it was neutral. On 6 shifts between two forms of a guest, mostly in heavily doped or implanted samples, r²SCAN's mean miss was 2.55 eV (89%), with every sign right. Most of that miss is from two shifts in SiO₂ between forms of opposite charge, which it made about 2.5 times too large.", "known_error": "In our tests in r²SCAN, a cell about twice as large moved 35 shifts at 16 charged defects by a mean 0.02 eV (1.5% of their mean size) and at most 0.08, and 12 shifts at 6 neutral ones by a mean 0.04 eV (6%) and at most 0.15, at a deep defect in silicon. A cutoff of 600 eV with harder PAW files for the light elements moved 20 shifts by a mean 0.01 eV (0.7%). Like atoms' core levels in the perfect cells differ by up to 0.04 eV, and mostly by under 0.01, so a shift of under 0.1 eV means little. Searching 61 defects again, with three times the random moves, found a lower state at 7 of their 183 stable charges (4%).", "notes": ["H has no core level.", "With one k-point, atoms that should be alike beside a deep defect in silicon can differ in their places and shifts, and the most shifted of them is the one given. This host's narrow gap probably gives it the same error.", "This PAW file for As freezes the shallow 3d shell that holds the hole, which can put its shifts off, above all beside O or F. "], "lines": [{"line": "As 3d", "atom": "As2", "which": "an As that is bonded to H, and is on or near a site of its own, 1.5 Å from the nearest part of the defect", "neighbours_in_r²SCAN": "1 H at 1.51 Å and 3 Ga at 2.45 Å", "Bader_charge_in_r²SCAN_e": -0.27, "against": "the line of As in the perfect crystal", "shift_eV": {"r²SCAN": -0.08, "HSE06": -0.1, "PBEsol": -0.12}, "agreement_between_methods": "The three methods don't settle the sign, as at least one is within 0.1 eV of zero. They span 0.04 eV.", "parts_in_r²SCAN_eV": {"initial_state": -0.26, "screening": 0.18}, "alignment_and_images_included_in_r²SCAN_eV": -0.37, "reference_sites_in_r²SCAN": [{"neighbours": "4 Ga at 2.45 Å", "Bader_charge_e": -0.67}]}, {"line": "As 3d", "atom": "As5", "which": "of the As at and around the defect, the one with the largest initial-state shift, which is on or near a site of its own, 2.2 Å from the nearest part of the defect", "neighbours_in_r²SCAN": "3 Ga at 2.41 to 2.42 Å", "Bader_charge_in_r²SCAN_e": -0.55, "against": "the line of As in the perfect crystal", "shift_eV": {"r²SCAN": -1.13, "HSE06": -1.15, "PBEsol": -1.02}, "agreement_between_methods": "The three methods agree on the sign. They span 0.13 eV, or 12% of their mean size.", "parts_in_r²SCAN_eV": {"initial_state": -1.13, "screening": 0.0}, "alignment_and_images_included_in_r²SCAN_eV": -0.37, "reference_sites_in_r²SCAN": [{"neighbours": "4 Ga at 2.45 Å", "Bader_charge_e": -0.67}]}, {"line": "Ga 2p", "atom": "Ga17", "which": "of the Ga at and around the defect, the one with the largest initial-state shift, which is on or near a site of its own, 3.9 Å from the nearest part of the defect", "neighbours_in_r²SCAN": "4 As at 2.41 to 2.49 Å", "Bader_charge_in_r²SCAN_e": 0.63, "against": "the line of Ga in the perfect crystal", "shift_eV": {"r²SCAN": -0.63, "HSE06": -0.63, "PBEsol": -0.58}, "agreement_between_methods": "The three methods agree on the sign. They span 0.05 eV, or 8% of their mean size.", "parts_in_r²SCAN_eV": {"initial_state": -0.62, "screening": -0.01}, "alignment_and_images_included_in_r²SCAN_eV": -0.36, "reference_sites_in_r²SCAN": [{"neighbours": "4 As at 2.45 Å", "Bader_charge_e": 0.67}]}], "structure_in_r²SCAN": {"shape": "One H lies between the sites, with 1 As at 1.51 Å. A 4-fold site of Ga is empty, 1.12 Å from the H.", "largest_force_eV_per_Å": 0.03, "triplet_above_the_closed_shell_at_this_structure_and_k_point_eV": 1.39, "nearest_and_most_shifted_atoms": {"columns": "atom, x, y and z (Å from the defect's middle), Bader charge (e), and initial-state shift (eV; As 3d and Ga 2p) from its own site in the perfect crystal, or for one of the defect's own atoms from its reference. The initial-state shifts of Ga are rough here, with the d shell frozen, which has moved them by up to 0.6 eV, or more than their size", "rows": ["H1 0.320 0.331 0.320 -0.15 –", "As2 1.198 1.191 1.198 -0.27 -0.26", "As3 -1.583 0.934 -1.582 -0.54 -1.10", "As4 -1.597 -1.596 0.956 -0.55 -1.13", "As5 0.957 -1.596 -1.597 -0.55 -1.13", "Ga6 2.539 2.528 -0.358 +0.66 -0.36", "Ga7 -0.359 2.528 2.539 +0.66 -0.36", "Ga8 2.534 -0.370 2.535 +0.66 -0.36", "Ga9 -3.076 -0.258 -3.075 +0.64 -0.59", "Ga10 -3.080 -3.091 -0.240 +0.64 -0.60", "Ga11 -0.240 -3.091 -3.080 +0.64 -0.60", "Ga12 -0.415 2.419 -3.096 +0.63 -0.59", "Ga13 -3.097 2.419 -0.414 +0.63 -0.59", "Ga14 -0.423 -3.109 2.433 +0.63 -0.60", "Ga15 2.433 -3.109 -0.423 +0.63 -0.60", "Ga16 -3.105 -0.429 2.439 +0.63 -0.61", "Ga17 2.439 -0.429 -3.105 +0.63 -0.61"]}, "primitive_cell_Å": ["2.8340 -2.8341 0.0000", "-2.8340 0.0000 -2.8340", "2.8340 2.8341 0.0000"], "supercell_matrix": [[3, 6, 3], [3, 0, 3], [3, 0, -3]], "nearest_image_Å": 17}, "run_times": ["r²SCAN relaxation in VASP, with core levels and a triplet's single point (216 atoms): 1,154 s on 16 vCPUs (AMD EPYC).", "r²SCAN relaxation of the perfect cell in VASP, with core levels (216 atoms): 655 s on 16 vCPUs (AMD EPYC).", "r²SCAN single point in VASP, and its Bader charges in critic2, 2 runs (216 atoms): 867 to 976 s each on 16 vCPUs (AMD EPYC).", "r²SCAN single points without a core hole and with each, in VASP, from a semilocal warm-up, 4 runs (216 atoms): 730 to 1,692 s each on 16 vCPUs (AMD EPYC, Intel Xeon).", "HSE06 single point without a core hole, in VASP, from a semilocal warm-up, 4 runs (216 atoms): 1,531 to 2,547 s each on 16 vCPUs (AMD EPYC).", "HSE06 single point with a core hole, in VASP, from a semilocal warm-up, 5 runs (216 atoms): 1,613 to 2,286 s each on 16 vCPUs (AMD EPYC, Intel Xeon).", "PBEsol single points without a core hole and with each, in VASP, from a semilocal warm-up, 4 runs (216 atoms): 564 to 718 s each on 16 vCPUs (AMD EPYC).", "PBEsol single point without a core hole, in VASP, from a semilocal warm-up (216 atoms): 140 s on 16 vCPUs (Intel Xeon)."]}